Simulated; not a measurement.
{"formula": "Sc2CoIr", "space_group": "P4/mmm", "property": "plasma frequency and Fermi velocity", "method": {"name": "r²SCAN", "program": "The DFT code and BoltzTraP2 26.3.1", "known_error": "In our tests on 28 metals, its plasma frequencies missed the measured ones by 13% in the median and were mostly too high, most of all in the magnets Fe and FeSn, at 1.7 and 2.6 times the measured."}, "notes": ["BoltzTraP2 interpolated the bands from 720 irreducible k-points. The sums over the Fermi surface are at 300 K, without spin–orbit coupling. The plasma frequency is Drude's, unscreened. All electrons are taken to have one mean free path λ, which isn't calculated. Correlations that make electrons heavier are left out.", "These are the figures of the magnetic order that is given, and can change much with that order.", "The remaining notes are on the crystal's structure and ground state.", "r²SCAN puts the magnetic metals Cr, Fe and Co too low in energy beside many of their compounds, so one that has been made can seem unstable, most of all where that element is among its competing phases.", "r²SCAN can give a metal moments that are too large, or that the real one lacks, and can choose the wrong order."], "structure": {"cell": {"a": 3.166, "c": 6.412}, "sites": [["Sc", "2g", 0, 0, 0.2443], ["Co", "1c", 0.5, 0.5, 0], ["Ir", "1d", 0.5, 0.5, 0.5]], "relaxed_in": "r²SCAN", "starting_structure": "a calculated one from the Open Quantum Materials Database"}, "values": {"plasma_frequency_eV": 4.0, "rms_fermi_velocity_1e5_m_per_s": 6.44, "resistivity_times_mean_free_path_1e-16_ohm_m2": 20.8, "lowest_plasma_frequency_eV": 3.58, "highest_plasma_frequency_eV": 4.73, "resistivity_times_mean_free_path_along_best_axis_1e-16_ohm_m2": 15.9, "resistivity_times_mean_free_path_along_worst_axis_1e-16_ohm_m2": 24.5, "spin_polarisation_of_current_percent": 12}, "ground_state": {"method": "r²SCAN", "program": "dft", "energy_above_hull_meV_per_atom": 36, "magnetic_order": "ferrimagnetic"}, "notes_on_the_results": {"notes": ["The plasma frequency is 3.58 eV in the ab plane and 4.73 along c, with a root mean square of 4.00.", "The resistivity times λ is 24.5 × 10⁻¹⁶ Ω m² in the ab plane and 15.9 along c, with a harmonic mean of 20.8.", "The mean plasma frequency is 3.00 eV for the majority spin and 2.66 eV for the minority spin, which add in squares. In these sums the two spins have 0.14 and 0.10 states per eV and atom, with root-mean-square velocities of 6.36 and 6.55 × 10⁵ m/s. With one relaxation time, the current's spin polarisation is 12%, in favour of the majority spin.", "The remaining notes are on the crystal's structure and ground state.", "The crystal lies 36 meV per atom above another structure of this formula, one from the Materials Project in space group Fm-3m."]}, "run_times": {"this_property": ["r²SCAN single point with band energies, 5 runs (4 atoms, 3,468 k-points, spin-polarised): from 11 s (bands at 126 k-points) to 15 s (bands at 320 k-points) on 16 vCPUs (AMD EPYC), summing to 62 s.", "BoltzTraP2, band interpolation and Boltzmann transport, 3 runs (4 atoms, 8 bands): from 11 s (126 irreducible k-points) to 17 s (720 irreducible k-points) on 4 vCPUs (AMD EPYC), summing to 42 s.", "Together these used 19 vCPU-minutes."]}}